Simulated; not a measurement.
{"material": "amorphous SiO₂/largely crystalline HfO₂ with an oxide layer of 75% Gd and 25% Zr", "family": "dipole layers between amorphous silica and largely crystalline hafnia", "design": {"dopant": "Zr", "codopant": "Gd", "share": 75}, "added_cations_1e14_per_cm2": {"Gd": 5.44, "Zr": 1.81}, "method": "Learned potentials made this structure. NEP89 quenched the two films, and PET-MAD relaxed them, and then, with every mass set to 25 u, melted the middle of the stack at 5000 K, held it at 3200 K for 4.5 ps, cooled it to 1400 K in 9 ps and then to 100 K, and relaxed it. r²SCAN in VASP at 420 eV (PAW, Γ point, dipole correction) then relaxed it for up to 12 steps, towards 0.12 eV/Å. Atoms tagged 0 stayed where the potentials put them, and those tagged 2 moved as one body. A threshold shift is the vacuum step of a blank, which is the same stack with a layer of HfO₂, less this stack's. The learned potential is poor for open 4f shells, so it melted Y in place of Gd, and only the DFT relaxation tells the two apart. There Gd is trivalent, with its 4f electrons held in the core, so their levels are left out of the gap. Our DFT code has no PAW file of Eu, Gd or Yb with 4f in the core, so VASP calculated these cells. The undoped ones are our DFT code's.", "check_against_measurements": "This method missed its check: for six elements, differences between mean shifts were 0.32 V off, where 0.25 was allowed and predicting no change gives 0.44. That supports a large change's direction, and not its size. The other quantities are unchecked. Measured with Gd alone, in other stacks: about −0.35 V from a cap of unknown dose, though +0.11 V without the gate's silicon overlayer (Caraveo-Frescas et al., Applied Physics Letters, 2012). No measured shift was compared for Zr.", "limits": "There is no silicon channel, gate metal or fixed charge, and the layer was put at the interface by hand. The potentials have no explicit long-range electrostatics. PET-MAD's energies favour large dipoles more than r²SCAN's do, so it probably exaggerates differences between layers. The slab's free faces can set its gap. The melt's height is fixed by an assumed volume for each oxide, which the added thickness mostly repeats.", "note": "This is one small glass. Its step scatters from glass to glass by 0.6 to 1.2 V, depending on the layer, so only the mean of many is a prediction. A state's shares are of its weight inside VASP's PAW spheres, and another division would give other shares.", "zero_of_the_shifts": "The blank only adds HfO₂ to HfO₂, which should shift nothing, yet its vacuum step lies 0.26 ± 0.05 V from that of the stack with no layer, for an unknown cause. So the zero of these shifts is unsure by about that much, and those from the blank were mostly more negative than the measured ones. This layer's mean shift is negative from the blank and positive from the stack with no layer, so the calculation doesn't show which way it moves a threshold.", "threshold_shift_of_all_cells_V": {"mean": -0.244, "standard_error": 0.07, "cells": 128, "mean_from_the_stack_with_no_layer": 0.021}, "r2SCAN": {"vacuum_step_hafnia_less_silica_eV": -1.83, "slab_gap_eV": 4.138, "highest_filled_state_shares": {"O": 0.89, "Si": 0.0, "Hf": 0.09, "Gd": 0.02, "Zr": 0.0}, "lowest_empty_state_shares": {"O": 0.17, "Si": 0.0, "Hf": 0.83, "Gd": 0.0, "Zr": 0.0}, "threshold_shift_V": 0.155, "largest_force_left_eV_per_angstrom": 0.104, "dopants": {"Gd": {"effective_coordination_number": 5.8, "oxygen_bond_angstrom": 2.318, "share_of_its_oxygens_on_Si": 0.43, "share_of_its_oxygens_on_Hf": 0.61}, "Zr": {"effective_coordination_number": 4.62, "oxygen_bond_angstrom": 2.047, "share_of_its_oxygens_on_Si": 0.6, "share_of_its_oxygens_on_Hf": 0.3}}, "Si_O_Si_bridges": 40, "oxygens_on_one_Si": 16, "O_O_bonds": 0}, "structure_from_the_learned_potentials": {"cell_angstrom": [10.5, 10.5, 29.0], "elements": "O O O Si O O O Si Si Si O O O O Si O O O O O O O O O O Si Si O O O Si Si O Si O O Si O O O Si Si Si O Si O O Si O O O O O O O O Si O Si O O Si Si O Si O Si Si O Si O O O Hf O O Hf O O Hf O O O Hf O O Hf Hf Hf O O Hf Hf O O O Hf Hf O O O O O O O Hf O Hf Hf Hf O O O O O O O Hf O O Hf O O Hf O Hf O O O Hf Hf O Hf O O O O O O O O Hf Hf O O O O Gd Gd O Gd Gd Gd O Zr O O O O O O O O Gd Zr", "tags": "100111011010110110000010100110101110001000001010011100100010110000110111221221111112122221112211212222122111121212221111221121111111212112222121111111111111111111111", "positions_angstrom": [[4.86, 9.634, 11.244], [8.244, 7.063, 5.133], [1.873, 1.411, 6.952], [3.885, 5.216, 13.967], [1.244, 4.532, 12.151], [2.078, 6.027, 10.105], [1.326, 9.439, 7.221], [7.385, 6.273, 11.004], [10.078, 2.781, 9.577], [7.905, 9.722, 8.428], [9.179, 9.999, 14.11], [9.821, 8.393, 6.411], [8.633, 6.848, 11.879], [0.564, 1.542, 13.216], [4.308, 3.884, 6.341], [2.547, 8.619, 12.159], [5.649, 3.29, 10.256], [9.495, 9.501, 8.758], [7.973, 9.884, 5.217], [5.726, 4.216, 5.618], [7.394, 2.097, 5.485], [3.8, 10.243, 7.446], [2.827, 0.654, 11.877], [7.485, 3.846, 7.534], [7.553, 5.958, 9.407], [7.238, 3.66, 5.922], [0.405, 1.994, 6.701], [2.956, 2.179, 14.046], [6.849, 4.948, 11.811], [1.698, 5.361, 7.688], [2.288, 7.648, 13.416], [2.68, 9.256, 8.069], [3.369, 3.94, 10.502], [3.24, 9.726, 11.192], [9.446, 1.796, 10.668], [7.784, 0.582, 7.547], [1.443, 4.853, 6.157], [3.001, 4.612, 5.647], [4.667, 4.058, 12.999], [8.394, 4.509, 5.143], [8.338, 4.94, 8.392], [3.43, 1.327, 7.342], [1.965, 6.646, 8.627], [0.536, 7.417, 8.684], [6.391, 9.077, 11.11], [4.382, 4.26, 7.945], [9.188, 4.127, 9.472], [0.031, 8.687, 7.814], [7.431, 8.528, 7.39], [2.615, 9.602, 9.689], [3.159, 6.32, 13.021], [8.473, 2.254, 19.01], [0.649, 3.451, 6.065], [0.347, 5.81, 5.354], [6.991, 9.74, 9.736], [4.195, 2.248, 6.254], [9.213, 5.822, 5.669], [9.158, 5.789, 7.296], [5.864, 3.67, 11.84], [9.852, 1.128, 5.821], [4.961, 5.752, 15.011], [2.096, 1.007, 13.289], [8.248, 0.815, 5.994], [3.086, 7.684, 8.008], [8.273, 8.459, 5.974], [10.147, 2.132, 8.097], [1.862, 4.499, 10.689], [4.3, 3.357, 9.332], [3.798, 1.894, 8.814], [8.238, 2.576, 15.326], [1.057, 3.373, 9.843], [6.263, 7.462, 11.034], [9.246, 1.006, 21.591], [5.322, 9.843, 22.292], [8.502, 3.894, 16.22], [4.048, 2.7, 23.49], [5.521, 6.163, 21.979], [8.475, 7.19, 15.064], [9.599, 7.747, 21.213], [2.289, 4.024, 19.727], [10.053, 7.336, 17.669], [7.908, 9.435, 17.9], [4.577, 2.87, 16.085], [2.941, 7.726, 23.236], [0.147, 5.57, 15.731], [1.154, 4.376, 21.797], [5.415, 2.63, 21.949], [7.875, 0.963, 23.128], [0.484, 6.372, 21.779], [2.693, 1.223, 17.095], [6.142, 2.496, 19.921], [7.255, 0.599, 19.551], [2.701, 4.379, 23.099], [3.502, 9.681, 23.685], [3.458, 2.321, 19.396], [8.988, 3.875, 21.274], [0.083, 2.574, 22.056], [2.055, 0.81, 19.004], [6.121, 8.111, 22.781], [6.97, 5.951, 23.477], [3.908, 4.283, 21.454], [6.436, 4.349, 21.572], [6.095, 0.952, 17.867], [8.835, 9.484, 23.09], [1.247, 8.321, 22.327], [8.839, 5.951, 16.755], [9.175, 4.678, 18.475], [1.159, 7.244, 16.178], [7.655, 4.013, 19.624], [8.096, 7.585, 22.651], [0.801, 9.213, 16.586], [9.244, 2.633, 23.609], [0.191, 0.829, 18.043], [1.57, 2.709, 23.662], [1.672, 6.134, 23.54], [1.225, 0.717, 22.121], [0.983, 9.433, 19.758], [6.506, 8.04, 18.905], [1.066, 2.409, 20.173], [7.082, 6.885, 20.763], [10.333, 9.813, 21.528], [3.975, 7.753, 21.578], [3.255, 9.68, 18.746], [2.529, 3.221, 16.404], [6.259, 0.02, 23.867], [5.043, 2.699, 18.142], [5.417, 8.628, 17.126], [1.228, 3.712, 18.007], [2.616, 4.603, 14.876], [2.994, 7.801, 19.457], [9.908, 2.832, 17.659], [4.777, 6.952, 19.231], [8.008, 4.277, 22.975], [6.804, 1.904, 15.18], [6.538, 0.902, 21.563], [1.824, 6.189, 20.121], [6.218, 4.309, 18.179], [6.769, 2.716, 23.458], [9.4, 6.009, 22.987], [3.925, 0.904, 21.614], [4.126, 5.991, 23.498], [9.982, 9.307, 18.325], [2.801, 1.099, 23.26], [7.168, 6.606, 17.635], [8.882, 1.417, 16.307], [0.649, 7.55, 13.742], [2.773, 7.878, 14.983], [3.457, 9.616, 16.33], [6.81, 10.253, 16.17], [7.444, 9.511, 12.283], [4.972, 6.0, 17.114], [0.439, 3.927, 13.954], [8.588, 1.096, 12.433], [4.939, 0.114, 14.974], [9.084, 8.049, 13.454], [8.925, 9.876, 19.969], [2.643, 7.194, 17.542], [6.022, 9.527, 20.183], [0.636, 2.67, 15.818], [2.091, 10.319, 14.392], [8.905, 2.809, 13.885], [3.565, 4.364, 17.94], [6.35, 2.277, 12.561], [0.235, 0.467, 15.368], [4.984, 1.975, 14.264]]}, "structure_after_r2SCAN": {"cell_angstrom": [10.5, 10.5, 29.0], "elements": "O O O Si O O O Si Si Si O O O O Si O O O O O O O O O O Si Si O O O Si Si O Si O O Si O O O Si Si Si O Si O O Si O O O O O O O O Si O Si O O Si Si O Si O Si Si O Si O O O Hf O O Hf O O Hf O O O Hf O O Hf Hf Hf O O Hf Hf O O O Hf Hf O O O O O O O Hf O Hf Hf Hf O O O O O O O Hf O O Hf O O Hf O Hf O O O Hf Hf O Hf O O O O O O O O Hf Hf O O O O Gd Gd O Gd Gd Gd O Zr O O O O O O O O Gd Zr", "tags": "100111011010110110000010100110101110001000001010011100100010110000110111221221111112122221112211212222122111121212221111221121111111212112222121111111111111111111111", "positions_angstrom": [[4.926, 9.625, 11.216], [8.244, 7.063, 5.133], [1.873, 1.411, 6.952], [4.079, 5.28, 13.748], [1.345, 4.549, 12.102], [2.132, 6.029, 10.089], [1.326, 9.439, 7.221], [7.45, 6.282, 10.951], [10.126, 2.817, 9.55], [7.905, 9.722, 8.428], [9.172, 9.944, 14.185], [9.821, 8.393, 6.411], [8.735, 6.864, 11.756], [0.681, 1.467, 13.113], [4.308, 3.884, 6.341], [2.576, 8.677, 12.031], [5.742, 3.313, 10.132], [9.495, 9.501, 8.758], [7.973, 9.884, 5.217], [5.726, 4.216, 5.618], [7.394, 2.097, 5.485], [3.8, 10.243, 7.446], [3.008, 0.738, 11.795], [7.485, 3.846, 7.534], [7.548, 5.985, 9.355], [7.238, 3.66, 5.922], [0.405, 1.994, 6.701], [3.084, 2.252, 13.968], [6.997, 4.927, 11.74], [1.698, 5.361, 7.688], [2.383, 7.62, 13.215], [2.68, 9.256, 8.069], [3.439, 3.926, 10.486], [3.32, 9.782, 11.122], [9.526, 1.809, 10.629], [7.784, 0.582, 7.547], [1.443, 4.853, 6.157], [3.001, 4.612, 5.647], [4.796, 4.043, 12.835], [8.394, 4.509, 5.143], [8.338, 4.94, 8.392], [3.43, 1.327, 7.342], [1.965, 6.646, 8.627], [0.536, 7.417, 8.684], [6.44, 9.048, 11.118], [4.382, 4.26, 7.945], [9.219, 4.155, 9.471], [0.031, 8.687, 7.814], [7.431, 8.528, 7.39], [2.631, 9.665, 9.659], [3.299, 6.334, 12.778], [8.744, 2.266, 18.769], [0.649, 3.451, 6.065], [0.347, 5.81, 5.354], [7.036, 9.731, 9.758], [4.195, 2.248, 6.254], [9.213, 5.822, 5.669], [9.158, 5.789, 7.296], [5.994, 3.67, 11.704], [9.852, 1.128, 5.821], [5.225, 5.876, 14.676], [2.247, 1.066, 13.194], [8.248, 0.815, 5.994], [3.086, 7.684, 8.008], [8.273, 8.459, 5.974], [10.147, 2.132, 8.097], [1.941, 4.498, 10.643], [4.342, 3.346, 9.302], [3.798, 1.894, 8.814], [8.397, 2.644, 15.152], [1.112, 3.4, 9.79], [6.299, 7.437, 11.041], [9.574, 1.037, 21.277], [5.651, 9.874, 21.978], [8.754, 3.989, 15.959], [4.377, 2.731, 23.176], [5.85, 6.194, 21.666], [8.613, 7.103, 14.902], [9.943, 7.78, 20.899], [2.601, 4.042, 19.423], [10.323, 7.344, 17.484], [8.21, 9.452, 17.635], [4.825, 2.918, 15.836], [3.27, 7.757, 22.922], [0.388, 5.611, 15.577], [1.482, 4.407, 21.483], [5.744, 2.661, 21.635], [8.204, 0.994, 22.814], [0.813, 6.403, 21.465], [2.984, 1.252, 16.873], [6.401, 2.508, 19.627], [7.539, 0.618, 19.24], [3.03, 4.41, 22.785], [3.831, 9.712, 23.371], [3.725, 2.321, 19.151], [9.3, 3.886, 20.97], [0.412, 2.605, 21.742], [2.349, 0.823, 18.735], [6.449, 8.142, 22.467], [7.299, 5.982, 23.163], [4.236, 4.314, 21.14], [6.764, 4.38, 21.258], [6.382, 0.951, 17.57], [9.164, 9.515, 22.776], [1.576, 8.352, 22.013], [9.11, 5.961, 16.594], [9.469, 4.671, 18.25], [1.461, 7.22, 16.057], [7.914, 4.021, 19.338], [8.425, 7.616, 22.337], [1.123, 9.177, 16.434], [9.573, 2.664, 23.295], [0.458, 0.829, 17.759], [1.899, 2.74, 23.348], [2.001, 6.165, 23.226], [1.554, 0.748, 21.807], [1.269, 9.488, 19.484], [6.794, 8.071, 18.608], [1.31, 2.445, 19.833], [7.42, 6.909, 20.487], [10.661, 9.844, 21.214], [4.304, 7.784, 21.264], [3.55, 9.69, 18.519], [2.776, 3.238, 16.137], [6.588, 0.051, 23.553], [5.308, 2.667, 17.868], [5.74, 8.577, 16.862], [1.516, 3.786, 17.73], [2.87, 4.723, 14.757], [3.351, 7.81, 19.223], [10.214, 2.839, 17.47], [5.109, 6.95, 18.991], [8.336, 4.308, 22.661], [7.003, 1.908, 14.932], [6.867, 0.933, 21.249], [2.159, 6.224, 19.836], [6.542, 4.227, 17.838], [7.098, 2.746, 23.144], [9.729, 6.04, 22.673], [4.254, 0.935, 21.3], [4.455, 6.022, 23.184], [10.26, 9.296, 18.112], [3.129, 1.13, 22.946], [7.449, 6.562, 17.472], [9.077, 1.522, 16.135], [0.753, 7.527, 13.56], [2.927, 7.861, 14.752], [3.715, 9.586, 16.111], [7.152, 10.193, 15.804], [7.5, 9.46, 12.292], [5.268, 5.976, 16.828], [0.454, 4.04, 13.889], [8.639, 1.092, 12.363], [5.167, 0.101, 14.73], [9.198, 8.031, 13.34], [9.194, 9.893, 19.712], [3.006, 7.199, 17.312], [6.317, 9.546, 19.896], [0.86, 2.682, 15.642], [2.326, 10.358, 14.27], [9.028, 2.862, 13.686], [3.869, 4.348, 17.72], [6.48, 2.255, 12.377], [0.416, 0.438, 15.25], [5.15, 1.955, 14.061]]}, "run_times": ["melt and quench of 2 cells with the learned potential PET-MAD, 64 runs (165 atoms): 2,067 to 12,737 s each on 4 vCPUs (AMD EPYC, Intel Xeon).", "r²SCAN relaxation in VASP, 128 runs (165 atoms): 1,001 to 4,158 s each on 16 vCPUs (AMD EPYC, Intel Xeon).", "HSE06 single point in VASP, 4 runs (165 atoms): 1,374 to 1,859 s each on 16 vCPUs (AMD EPYC, Intel Xeon)."]}